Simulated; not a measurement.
{"formula": "Cu4AuAl", "space_group": "C2/m", "property": "relaxed structure and formation energy", "method": {"name": "r²SCAN", "program": "dft", "known_error": "On alloys and other crystals with few anions or none in our tests, it missed measured formation enthalpies by 0.05 eV per atom and volumes by 1.5% on average. Its competing phases and elements may have used any of our builds. Put on one zero, their energies agreed within 0.13 meV per atom in nine of ten, but about one magnetic run in fifty ended in another state."}, "notes": ["A learned potential took the relaxation's first steps, and DFT finished it. No distortion of lower symmetry was looked for, except any that an order of spins or orbitals brings, so the crystal may be unstable against one.", "The values with spin–orbit coupling rest on a further run, with no atom moved. All the others leave it out.", "The hull is built from a list of measured and predicted phases of these elements, in the same method. Most of those were relaxed by a learned potential and then loosely by DFT, which in a few left the potential's cell as it was.", "In our tests the cohesive energies of 22 transition metals missed by 0.4 eV per atom on average, and a compound carries its elements' errors in proportion.", "The states at the Fermi level are averaged over about 0.1 eV.", "A label such as Cu1 counts that element's sites, in the structure's order.", "The formation energy is relative to fcc Cu, fcc Au and fcc Al."], "values": {"formation_energy_eV_per_atom": -0.139, "energy_above_hull_meV_per_atom": 24, "cohesive_energy_eV_per_atom": 3.9, "band_gap_eV": 0.0, "states_at_fermi_level_per_eV_per_atom": 0.3, "unenhanced_sommerfeld_coefficient_mJ_per_K2_per_mol_of_atoms": 0.7, "density_g_per_cm3": 10.19, "volume_Å3_per_atom": 12.98, "magnetic_order": "none", "formation_energy_with_spin_orbit_eV_per_atom": -0.149, "band_gap_with_spin_orbit_eV": 0.0, "states_at_fermi_level_with_spin_orbit_per_eV_per_atom": 0.3, "dimensions_of_bonding": 3, "is_polar": false, "nearest_neighbours_Å": {"Cu–Al": 2.57, "Cu–Cu": 2.59, "Au–Al": 2.62}, "neighbours": {"Cu1": "7 Cu at 2.60 to 2.65 Å, 2 Al at 2.63 Å and 3 Au (1 at 2.64 and 2 at 2.65 Å) [cuboctahedron]", "Cu2": "3 Al (1 at 2.57 and 2 at 2.68 Å), 7 Cu at 2.59 to 2.78 Å and 2 Au at 2.67 Å [cuboctahedron]", "Au": "2 Al at 2.62 Å and 10 Cu (2 at 2.64, 4 at 2.65 and 4 at 2.67 Å) [cuboctahedron]", "Al": "10 Cu (2 at 2.57, 4 at 2.63 and 4 at 2.68 Å) and 2 Au at 2.62 Å [cuboctahedron]"}, "lowest_mixture_of_other_formulas": [{"formula": "Cu2AuAl", "space_group": "Pmmn", "share_of_atoms": 0.444, "formation_energy_eV_per_atom": -0.245, "structure_is_by_analogy": true}, {"formula": "Cu5Al", "space_group": "P-62m", "share_of_atoms": 0.333, "formation_energy_eV_per_atom": -0.137, "structure_is_from": "Alexandria"}, {"formula": "Cu3Au", "space_group": "Pm-3m", "share_of_atoms": 0.222, "formation_energy_eV_per_atom": -0.041, "structure_is_from": "the Materials Project"}], "energy_above_that_mixture_meV_per_atom": 24}, "structure": {"cell": {"a": 4.595, "b": 7.928, "c": 4.555, "beta": 110.13}, "sites": [["Cu", "4g", 0, 0.3336, 0], ["Cu", "4h", 0, 0.1752, 0.5], ["Au", "2a", 0, 0, 0], ["Al", "2d", 0, 0.5, 0.5]], "relaxed_in": "r²SCAN", "before_relaxation": {"source": "a calculated one from the Alexandria database", "space_group": "C2/m", "cell": {"a": 4.711, "b": 7.926, "c": 4.651, "beta": 111.41}, "sites": [["Cu", "4g", 0, 0.3356, 0], ["Cu", "4h", 0, 0.174, 0.5], ["Au", "2a", 0, 0, 0], ["Al", "2d", 0, 0.5, 0.5]]}}, "notes_on_the_results": {"notes": ["Another structure of this formula, one from Alexandria in space group C2/m too but with its atoms arranged differently, lies 7 meV per atom below the crystal. That structure has a formation energy of −0.146 eV per atom and 12.9 Å³ per atom, and is listed with 6 atoms in its primitive cell. On its own mesh of k-points, that structure's gap is zero in r²SCAN.", "No lower state came from starting with parallel spins."]}, "run_times": {"relaxation_and_ground_state": ["The learned potential PET-MAD, first guess at the structure, which DFT may not use (6 atoms): 12 s on 4 vCPUs (AMD EPYC).", "r²SCAN single point, 5 runs (6 atoms): from 11 s (448 k-points, spin-polarised, light settings) to 53 s (1,210 k-points) on 4 vCPUs, summing to 2.0 min.", "r²SCAN relaxation, 2 runs (6 atoms): 11 s (8×8×8 k-mesh, 8 steps) and 22 s (1,210 k-points, 6 steps) on 16 vCPUs.", "r²SCAN single point with band energies (6 atoms, 576 k-points, bands at 813 k-points): 10 s on 16 vCPUs (Intel Xeon).", "r²SCAN single point with density of states (6 atoms, 294 k-points, 2,352-point k-mesh for the density of states): 6 s on 16 vCPUs (AMD EPYC).", "r²SCAN+SOC single point with density of states (6 atoms, 294 k-points, 2,352-point k-mesh for the density of states): 31 s on 16 vCPUs (AMD EPYC).", "Together these used 30 vCPU-minutes."]}}